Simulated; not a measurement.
{"formula": "Na2BaZnSb2", "space_group": "Pmc2_1", "property": "Bader charges", "method": {"name": "r²SCAN+rVV10, with Bader's analysis of the density", "program": "our DFT code", "known_error": "In our tests on over 100 crystals, our DFT code's and VASP's mean charges of an element differed by 0.01 e in the median, and by about 0.3 e at most, in perchlorates, where our DFT code's match a calculation with all the electrons."}, "notes": ["A Bader charge is not an oxidation state: in a salt it's usually smaller, and in an alloy it also counts how the atoms share the space.", "Our own script averages the atoms' charges, and gives any maximum of the density on a bond between two like atoms of a non-metal or metalloid to those atoms.", "The values leave out spin–orbit coupling.", "The remaining notes are on the crystal's structure and ground state.", "The ground state's two gaps alone don't show whether spin–orbit coupling has inverted the bands.", "With spin–orbit coupling a gap in r²SCAN+rVV10 is usually too narrow, unless the bands are inverted, so it needn't be nearer the real one than the gap without."], "caution": "The crystal's structure or ground state is in some doubt; see the notes after the results.", "structure": {"cell": {"a": 4.785, "b": 8.752, "c": 8.418}, "sites": [["Na", "2a", 0, 0.1576, 0], ["Na", "2b", 0.5, 0.0598, 0.3149], ["Ba", "2a", 0, 0.4373, 0.3525], ["Zn", "2b", 0.5, 0.3204, 0.6992], ["Sb", "2a", 0, 0.1648, 0.6386], ["Sb", "2b", 0.5, 0.3707, 0.0637]], "relaxed_in": "r²SCAN+rVV10", "starting_structure": "a calculated one from the Alexandria database"}, "values": {"mean_charges_e": {"Na": 0.8, "Ba": 1.24, "Zn": 0.17, "Sb": -1.51}, "mean_basin_volumes_Å3": {"Na": 11.3, "Ba": 28.4, "Zn": 20.9, "Sb": 52.2}}, "ground_state": {"method": "r²SCAN+rVV10", "program": "our DFT code", "energy_above_hull_meV_per_atom": 33, "magnetic_order": "none"}, "notes_on_the_results": {"notes": ["The remaining notes are on the crystal's structure and ground state.", "In r²SCAN+rVV10, a gap as narrow as this crystal's is often half the real one, or less."]}, "run_times": {"this_property": ["Our DFT code, r²SCAN+rVV10 single point with Bader charges (12 atoms, 108 k-points): 52 s on 4 vCPUs (Intel Xeon)."]}}